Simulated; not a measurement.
{"formula": "LaAg2Si2", "space_group": "I4/mmm", "property": "surface energy and work function", "of": {"face": "(1 0 1)", "termination": "half a plane of La, with Ag at 1.00 Å beneath it as cut"}, "method": {"name": "r²SCAN on a slab", "program": "dft", "known_error": "In our r²SCAN tests, work functions were 0.2 eV too low on average and up to 0.7 (37 faces of 16 crystals), and five elements' mean surface energies within 21% of measurement; compounds' are untested."}, "notes": ["The surface stress is rough: in our test on one face of a metal, it went from 0.8 to 1.9 N/m with the mesh and the thickness.", "The cut leaves half of one plane on each side, and a face that ends in a whole plane can have very different values.", "The cut breaks 16.2 La–Ag (3.42 Å), 16.2 La–Si (3.27 Å), 8.1 Ag–Ag (3.05 Å) and 8.1 Ag–Si (2.62 Å) bonds per nm², for the two new faces together.", "The slab is bare and stoichiometric. A learned potential (PET-OMat) chose its cut and starting positions, from which r²SCAN relaxed it. A reconstruction may have been missed, and no other thickness was tried."], "structure": {"cell": {"a": 4.312, "c": 10.634}, "sites": [["La", "2a", 0, 0, 0], ["Ag", "4d", 0, 0.5, 0.25], ["Si", "4e", 0, 0, 0.39]], "relaxed_in": "r²SCAN", "starting_structure": "a measured one from the Crystallography Open Database", "slab": {"atoms": 40, "thickness_A": 16.0, "surface_cell": {"a": 6.13, "b": 8.62, "gamma": 69.4}}}, "values": {"surface_energy_J_per_m2": 1.29, "work_function_eV": 2.53, "tensile_surface_stress_averaged_over_directions_N_per_m": 0.7, "outer_atoms_move_out_from_slab_middle_A": {"La": -0.3}}, "ground_state": {"method": "r²SCAN", "program": "dft", "energy_above_hull_meV_per_atom": 0, "magnetic_order": "none"}, "notes_on_the_results": {"notes": ["Another cut of this face gives 1.36 J/m², as the mean of its two sides."]}, "run_times": {"this_property": ["The learned potential PET-OMat, first guess at the structure, which DFT may not use (5 atoms): 13 s on 4 vCPUs (AMD EPYC).", "The learned potential PET-OMat, screening and relaxations of candidate slabs, 3 runs (at most 112 atoms): from 28 s (1 face) to 1.8 min (12 faces) on 16 vCPUs, summing to 2.8 min.", "r²SCAN relaxation in a fixed cell, 5 runs (cell with vacuum): from 18 s (15 atoms, 81 k-points, 5 steps) to 59 s (40 atoms, 30 k-points, 5 steps) on 16 vCPUs (AMD EPYC), summing to 3.1 min.", "r²SCAN single point, 6 runs: from 18 s (10 atoms, 1,053 k-points) to 67 s (40 atoms, 63 k-points, cell with vacuum) on 16 vCPUs (AMD EPYC), summing to 4.2 min.", "r²SCAN single point, 4 runs: from 13 s (5 atoms, 13×13×13 k-mesh) to 78 s (5 atoms, 2,025 k-points) on 4 vCPUs (AMD EPYC), summing to 3.0 min.", "Together these used 2.9 vCPU-hours.", "These runs were for 5 cuts of its faces together."]}}